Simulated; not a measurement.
{"formula": "AmS2Cl2", "space_group": "C2/m", "property": "altermagnetism and spin splitting", "method": {"name": "r²SCAN+rVV10", "program": "dft", "known_error": "Its classing of a given order agreed with a second analysis for all 137 antiferromagnets in our tests, so it is as sure as the calculated order and structure."}, "notes": ["The values leave out spin–orbit coupling.", "The remaining notes are on the crystal's structure and ground state.", "Nearly all the compounds of Am from which the hull is built are copies of like elements' compounds, so a missing competing phase is likelier than usual.", "A partly filled 5f shell has several states in r²SCAN, and a calculation can end in one that is up to 0.1 eV per atom above the lowest, with another gap and another ranking of the magnetic orders. In our tests against measurement, r²SCAN bound trivalent americium too weakly, by about 0.8 eV for each Am atom, and tetravalent by 0.4. So it can make americium divalent where it really isn't.", "The moments on americium are the spins alone, without the orbital moment. In trivalent americium, the usual kind, the orbital moment cancels the spin, so americium may really have no moment.", "r²SCAN puts the filled 5f levels of americium too high and the empty ones too low, so the real gap may be much wider than r²SCAN's, as it was by 1.5 to 2 eV in our tests of three dioxides.", "The ground state's two gaps alone don't show whether spin–orbit coupling has inverted the bands.", "With spin–orbit coupling a gap in r²SCAN+rVV10 is usually too narrow, unless the bands are inverted, so it needn't be nearer the real one than the gap without.", "r²SCAN+rVV10 can choose the wrong magnetic order, or give one to a crystal that really has none."], "values": {"is_altermagnet": false, "largest_spin_moment_within_a_sphere_μB": 5.67}, "structure": {"cell": {"a": 6.896, "b": 12.66, "c": 6.839, "beta": 116.78}, "sites": [["Am", "4g", 0, 0.1554, 0], ["S", "4i", 0.1694, 0, 0.3441], ["S", "4i", 0.3322, 0, 0.1656], ["Cl", "8j", 0.217, 0.1922, 0.7562]], "relaxed_in": "r²SCAN+rVV10", "starting_structure": "a guess, made by putting other elements into another crystal's structure, with its cell estimated from like compounds, by learned potentials and a fit to DFT's volumes"}, "ground_state": {"method": "r²SCAN+rVV10", "program": "dft", "energy_above_hull_meV_per_atom": 124, "magnetic_order": "antiferromagnetic"}, "notes_on_the_results": {"notes": ["In the calculated order, spins are parallel out to 4.20 Å, and opposed in all of the Am–Am pairs at 6.57 Å and in all at 6.84 Å. The real crystal's pattern can be another.", "It isn't an altermagnet, since a translation takes one spin's atoms to the other's, which makes the two spins' bands the same at every k-point. None of the orders that were searched is one."]}}